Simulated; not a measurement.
{"formula": "SrIn2NpF8", "space_group": "Pmmm", "property": "magnetic ordering temperature, exchange couplings and magnons", "method": {"name": "r²SCAN+U (U = 1 eV on Np) fit to collinear orders' energies, with a classical Monte Carlo", "program": "The DFT code and UppASD 6.0.2", "known_error": "Our tests had too few crystals with such spins to give its error."}, "notes": ["These values belong to the calculated collinear order, which may well not be the real one, and another order would have others.", "The couplings are from the energies of collinear orders, with the relaxed crystal held. 14 runs were made, in cells of up to 24 atoms. The k-meshes have 24 to 27 points.", "The Curie–Weiss temperature is much rougher than an ordering temperature, and can have the wrong sign where couplings compete.", "With the same couplings, quantum spins S would have mean-field and Curie–Weiss temperatures (S + 1)/S times as large as these classical ones.", "With a U the couplings and magnons may still be too strong. Classical spins order too low, which can hide that in the temperature.", "The remaining notes are on the crystal's structure and ground state.", "The ground state's moments on neptunium are the spins alone, without the orbital moments that spin–orbit coupling brings. The real moments on neptunium, and their order, may be quite different, or they may vanish.", "r²SCAN+U can choose the wrong magnetic order, or give one to a crystal that really has none."], "caution": "Some of these results are doubtful; see the notes after them.", "values": {"curie_temperature_K": null}, "structure": {"cell": {"a": 3.987, "b": 6.6, "c": 8.068}, "sites": [["Sr", "1a", 0, 0, 0], ["In", "2t", 0.5, 0.5, 0.2321], ["Np", "1c", 0, 0, 0.5], ["F", "2o", 0.5, 0.228, 0], ["F", "2p", 0.5, 0.1852, 0.5], ["F", "4u", 0, 0.1967, 0.2758]], "relaxed_in": "r²SCAN+U (U = 1 eV on Np)", "starting_structure": "a calculated one from the Alexandria database"}, "ground_state": {"method": "r²SCAN+U", "program": "dft", "energy_above_hull_meV_per_atom": 144, "magnetic_order": "ferromagnetic", "kind_of_order_is_decided_in_this_method": false}, "notes_on_the_results": {"notes": ["Because of the f moments of Np, none of the figures below is given as a value.", "They are fitted to E = −Σ J e·e over pairs of unit vectors, so a positive J favours parallel spins. There are 4 couplings, out to 8.1 Å, which take in those of longer bonds. The fit has no separate term for one bond within that reach, at 7.97 Å, so its coupling is either missing or taken in by others. The fit misses the energies by 0.00 meV per spin, where those energies span 0.92 meV per spin. The spins are Np 3.0 μB, by the orders' net moments. Spin–orbit coupling is left out, and the functional describes the f moments of Np badly, so what follows may be far from the truth.", "The chief couplings in meV, each with the first atom's number of such neighbours: Np–Np +0.45 (2 at 3.99 Å), 0.00 (2 at 6.60 Å), 0.00 (4 at 7.71 Å), 0.00 (2 at 8.07 Å).", "All of one atom's couplings add up to: Np +0.91 meV.", "Cooled in UppASD, the model ends in another collinear order, under 0.01 meV per spin below this order. That gain is 1.0% of the cooled state's energy. In that state the Np–Np pairs at 8.07 Å that are parallel in this order have a mean cosine of −1.00.", "In a classical Monte Carlo (UppASD) the cooled state orders at 0.55 K, against 3.6 K in mean field. That state isn't the collinear order that was calculated. Its couplings of over a twentieth of the strongest join the spins only into chains. The Monte Carlo's figure then rests on what little holds the order together, and on the shape of the sample that was simulated, so it isn't given as a value. Whether and where the real crystal orders would also depend on quantum fluctuations and on the anisotropy, which is left out. The Curie–Weiss temperature is +3.5 K for these classical spins.", "The remaining notes are on the crystal's structure and ground state.", "The magnetic order is undecided, since the lowest states are too close to rank with confidence."]}, "run_times": {"this_property": ["r²SCAN+U single point, 14 runs (24 atoms, spin-polarised): from 63 s (3×3×3 k-mesh) to 3.6 min (24 k-points) on 4 vCPUs (Intel Xeon), summing to 28 min.", "UppASD, classical Heisenberg Monte Carlo temperature scan with the model's ground state (1 spin and 5 couplings per cell, supercells of some thousands of spins): 36 s on 16 vCPUs (AMD EPYC).", "Together these used 2.0 vCPU-hours."]}}